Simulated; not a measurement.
{"formula": "PtO2", "space_group": "Pnnm", "property": "electronic permittivity and Born charges", "method": {"name": "HSE06 perturbation theory, with the ions held, on the structure from r²SCAN", "program": "dft", "known_error": "In our tests of HSE06 on 19 crystals without moments, the electronic permittivity was typically 2% from the measured one, and at worst 35% too low."}, "notes": ["The indices and the reflectance, at normal incidence, hold well below the gap and above the vibrations, and the polarisability is by Clausius and Mossotti's relation. A single permittivity is a mean over directions, and the single index and the reflectance follow from the mean electronic permittivity. The principal indices are listed lowest first, and the birefringence is their spread.", "Tensors have x along a and y in the plane of a and b, and a Born tensor is that of the atom at its site's listed position, with a row for each direction of the field.", "The structure's stability wasn't tested in HSE06.", "The values leave out spin–orbit coupling.", "The remaining notes are on the crystal's structure and ground state.", "The measured crystal that matches it was made under high pressure, and may be only metastable at normal pressure."], "caution": "Some of these results are doubtful; see the notes after them.", "structure": {"cell": {"a": 4.53, "b": 4.51, "c": 3.147}, "sites": [["Pt", "2a", 0, 0, 0], ["O", "4g", 0.2621, 0.3578, 0]], "relaxed_in": "r²SCAN", "starting_structure": "a measured one from the Crystallography Open Database"}, "values": {"electronic_permittivity": 8.59, "refractive_index": 2.93, "principal_refractive_indices": [2.868, 2.883, 3.039], "birefringence": 0.171, "reflectance_below_the_gap": 0.241, "electronic_polarisability_Å3_per_formula_unit": 5.5, "electronic_permittivity_tensor": [[8.22, 0, 0], [0, 8.31, 0], [0, 0, 9.23]], "born_charges_e": [{"site": "Pt", "mean": 3.04, "tensor": [[2.85, 1.66, 0], [0.9, 2.84, 0], [0, 0, 3.44]]}, {"site": "O", "mean": -1.52, "tensor": [[-1.43, -1.02, 0], [-1.09, -1.42, 0], [0, 0, -1.72]]}]}, "ground_state": {"method": "r²SCAN", "program": "dft", "energy_above_hull_meV_per_atom": 0, "magnetic_order": "none"}, "notes_on_the_results": {"notes": ["Where the gap without exact exchange is narrow or closed, as it is here, HSE06's electronic permittivity can be far off.", "The remaining notes are on the crystal's structure and ground state.", "In our tests on compounds of Rh, Ir, Pd, Pt or Au with oxygen or a halogen, so narrow a gap in r²SCAN was typically 45 to 65% narrower than HSE06's, which may itself be too wide."]}, "run_times": {"this_property": ["HSE06 single point (6 atoms, 128 k-points): 9 s on 16 vCPUs (AMD EPYC).", "HSE06 DFPT permittivity and Born charges with their ground state (6 atoms, 128 k-points): 3.6 min on 16 vCPUs (AMD EPYC).", "HSE06 DFPT permittivity and Born charges with their ground state (6 atoms, 512 k-points, 512-point k-mesh for the field's response in a reduced basis, 36-point k-mesh for the exact exchange in that response): 5.9 min on 32 vCPUs (AMD EPYC).", "Together these used 4.1 vCPU-hours."]}}